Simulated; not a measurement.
{"formula": "YScS3", "space_group": "Pnma", "property": "lattice thermal conductivity", "of": {"temperature_K": 600}, "method": {"name": "the phonons' Boltzmann equation with three-phonon, four-phonon and isotope scattering, and wave-like tunnelling between branches, on forces from r²SCAN", "program": "The DFT code, phono3py 4.13 and FourPhonon 1.3, with our own scripts for the force constants", "known_error": "In our test of r²SCAN near 300 K on 7 crystals with such strongly damped phonons, it was typically a factor of 1.4 from the measured value, and mostly too low."}, "notes": ["Y and Sc are ordered here on sites with like surroundings, over which a real sample may mix them at random. The conductivity is the ordered model's. Scattering by disorder is left out, so the disordered alloy's may be several times lower, above all where it mixes unlike masses.", "The conductivity is a mean over directions, for the perfect lattice as it is at 0 K, whether or not that survives to this temperature.", "The force constants were fitted to the forces in 70 randomly displaced supercells, with Born charges found by perturbation theory with r²SCAN.", "The strongest bonds set the cubic forces' share, which says little of a loosely held atom.", "The carriers' medians are weighted by the heat that each mode carries, and that of the free path needn't be the product of the other two. These medians follow whichever modes still carry the heat, so more scattering can raise them.", "Branches are counted from the lowest at each wavevector.", "The phonons' mesh has 315 wavevectors, and a listed mode's share of the heat is that of all its equivalent wavevectors together. The modes nearest Γ also stand for the longer waves that the mesh misses, so their shares, and those of the lowest frequencies, depend on the mesh. The four-phonon rates are sampled at random, so the lifetime and share of a mode that is scattered mostly that way can be far off.", "Tunnelling between branches is in the conductivity, and is left out of the shares of the heat and of the medians.", "An element's sites are numbered in the order in which the structure lists them.", "Wavevectors q are in the reciprocal axes of the conventional cell.", "The remaining notes are on the crystal's structure and ground state.", "The gap in r²SCAN is typically 20 to 30% too narrow, by our tests."], "caution": "Some of these results are doubtful; see the notes after them.", "structure": {"cell": {"a": 7.006, "b": 9.522, "c": 6.385}, "sites": [["Y", "4c", 0.0998, 0.25, 0.4601], ["Sc", "4a", 0, 0, 0], ["S", "4c", 0.4518, 0.25, 0.6435], ["S", "8d", 0.1849, 0.5708, 0.6768]], "relaxed_in": "r²SCAN", "starting_structure": "a calculated one from the Materials Project"}, "values": {"conductivity_W_per_m_K": 1.3, "conductivity_by_axis_W_per_m_K": {"a": 1.4, "b": 1.3, "c": 1.1}, "isotopically_pure_conductivity_W_per_m_K": 1.3, "conductivity_in_100_nm_grains_W_per_m_K": 1.2, "conductivity_by_axis_within_one_100_nm_grain_W_per_m_K": {"a": 1.2, "b": 1.2, "c": 1.1}, "frequency_below_which_heat_is_carried_in_100_nm_grains_cm-1": {"50%": 72, "90%": 259}, "percent_of_heat_by_the_lowest_three_branches_in_100_nm_grains": 37, "lattice_thermal_diffusivity_mm2_per_s": 0.67, "isochoric_heat_capacity_MJ_per_m3_K": 1.9, "heat_carriers": {"median_free_path_nm": 3.5, "median_speed_km_per_s": 2.3, "median_lifetime_ps": 1.7, "percent_of_heat_capacity_that_carries_half_the_heat": 1.6}, "frequency_below_which_heat_is_carried_cm-1": {"50%": 61, "90%": 248}, "percent_of_heat_by_frequency_cm-1": {"0 to 50": 40, "50 to 100": 27, "100 to 150": 10, "150 to 200": 8, "200 to 250": 6, "250 to 300": 5, "300 to 350": 2, "over 350": 3}, "percent_of_heat_by_branch": {"1": 16, "2": 12, "3": 13, "4": 18, "5": 4, "6": 2, "7 to 60": 36}, "modes_that_carry_the_most_heat": [{"branch": 4, "at": "q = (1/7, 0, 0)", "equivalent_wavevectors": 2, "frequency_cm-1": 48, "speed_km_per_s": 6.8, "lifetime_ps": 9.2, "percent_of_heat": 6.1}, {"branch": 4, "at": "q = (1/7, 0, 1/9)", "equivalent_wavevectors": 4, "frequency_cm-1": 58, "speed_km_per_s": 6.1, "lifetime_ps": 4.1, "percent_of_heat": 3.5}, {"branch": 1, "at": "q = (1/7, 0, 0)", "equivalent_wavevectors": 2, "frequency_cm-1": 24, "speed_km_per_s": 3.5, "lifetime_ps": 17, "percent_of_heat": 3.0}, {"branch": 3, "at": "q = (0, 0, 1/9)", "equivalent_wavevectors": 2, "frequency_cm-1": 33, "speed_km_per_s": 5.6, "lifetime_ps": 7.6, "percent_of_heat": 2.7}, {"branch": 3, "at": "q = (0, 1/5, 0)", "equivalent_wavevectors": 2, "frequency_cm-1": 37, "speed_km_per_s": 4.6, "lifetime_ps": 8.1, "percent_of_heat": 2.6}, {"branch": 1, "at": "q = (0, 1/5, 0)", "equivalent_wavevectors": 2, "frequency_cm-1": 17, "speed_km_per_s": 2.5, "lifetime_ps": 23, "percent_of_heat": 2.1}, {"branch": 4, "at": "q = (0, 1/5, 1/9)", "equivalent_wavevectors": 4, "frequency_cm-1": 46, "speed_km_per_s": 4.4, "lifetime_ps": 4.4, "percent_of_heat": 2.0}, {"branch": 2, "at": "q = (0, 0, 1/9)", "equivalent_wavevectors": 2, "frequency_cm-1": 21, "speed_km_per_s": 3.6, "lifetime_ps": 12, "percent_of_heat": 1.8}], "heat_capacity_weighted_anharmonic_linewidth_percent_of_frequency": 5.3, "cubic_forces_at_classical_thermal_displacements_percent_of_harmonic": 24, "four_phonon_percent_of_heat_carrying_phonons_scattering": 25, "tunnelling_percent_of_conductivity": 35}, "ground_state": {"method": "r²SCAN", "program": "dft", "energy_above_hull_meV_per_atom": 11, "magnetic_order": "none"}, "notes_on_the_results": {"notes": ["The conductivity would be 29% higher without four-phonon scattering, and unchanged in the relaxation-time approximation.", "Our own correction for the longest sound waves, which phono3py's mesh samples poorly, gives 9% of the conductivity.", "The grains' walls are taken to scatter every phonon. The conductivity in grains includes 0.44 W/(m K) of tunnelling, which was calculated again with the walls' scattering added to the modes' widths. The values by axis within one grain include tunnelling.", "Tunnelling isn't calculated again for the mean values without four-phonon scattering and with one isotope of each element, but is held at 0.44 W/(m K).", "By the fitted force constants, the lowest optical mode at Γ is 34 cm⁻¹, with 44% of its kinetic energy on Y, 43% on S (41% on S2) and 12% on Sc; and the lowest mode of the waves that double the cell, at q = (1/2, 0, 1/2), is 39 cm⁻¹, moving the atoms mostly along b, with 56% of its kinetic energy on Y and 35% on S (32% on S2). Under 40 cm⁻¹ the fit can be off by tens of cm⁻¹, and can hide a weak instability. A mode can be low because its atoms are heavy, so these shares needn't show which atom is held most loosely.", "At 600 K its phonons are strongly damped. Heat then also shifts their frequencies, which is left out, and can change the value by a third or more.", "A separate calculation of its harmonic spectrum, by frozen waves, found no imaginary mode at its own wavevectors."]}, "run_times": {"this_property": ["Drawing of randomly displaced supercells: 2 s on 4 vCPUs (AMD EPYC).", "r²SCAN single point, 74 runs: from 9 s (60 atoms, 6 k-points) to 57 s (100 atoms, 2×2×2 k-mesh) on 16 vCPUs (AMD EPYC), summing to 25 min.", "r²SCAN DFPT permittivity and Born charges with their ground state (20 atoms, 36 k-points, further k-points of its own for the field's response): 40 s on 16 vCPUs (AMD EPYC).", "phono3py and FourPhonon, phonon Boltzmann transport with three-phonon scattering and randomly sampled four-phonon processes, after a fit of force constants to given forces (20 atoms, 315 three-phonon q-points): 5.0 min on 16 vCPUs (AMD EPYC).", "Together these used 8.3 vCPU-hours."]}}